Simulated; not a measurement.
{"formula": "Mn5B6", "space_group": "Cmmm", "property": "electric field gradients and quadrupole couplings", "method": {"name": "r²SCAN", "program": "dft", "known_error": "In our tests on 74 crystals, none a known magnet or with a U, 83 quadrupole couplings lay typically 10% from the measured ones, but small ones can be far off, and in four salts with nearly degenerate d orbitals Fe's Mössbauer splittings were mostly 1.6 to 3 times too large."}, "notes": ["The gradients are for atoms at rest. Vzz is the tensor's principal value of largest size. A coupling is the size of eQVzz/h, for the isotope's tabulated quadrupole moment Q (Stone, IAEA, INDC(NDS)-0833, 2021). A site's number counts its element's sites in the structure's order.", "The gradients are those of the magnetic state, whose order, uneven filling of the orbitals or slight distortion can give a site a gradient or an asymmetry that the structure's symmetry forbids. Where it makes a site's atoms differ, the largest is given. An NQR line leaves out the hyperfine field of that order, which would split it.", "The remaining notes are on the crystal's structure and ground state.", "r²SCAN can give a metal moments that are too large, or that the real one lacks, and can choose the wrong order."], "caution": "Some of these results are doubtful; see the notes after them.", "values": {"sites": {"Mn1": {"Vzz_1e21_V_per_m2": 3.15, "asymmetry": 0.63, "isotope": "55Mn", "quadrupole_coupling_size_MHz": 25.1, "highest_NQR_line_MHz": 7.07}, "Mn2": {"Vzz_1e21_V_per_m2": 1.45, "asymmetry": 0.22, "isotope": "55Mn", "quadrupole_coupling_size_MHz": 11.5, "highest_NQR_line_MHz": 3.43}, "Mn3": {"Vzz_1e21_V_per_m2": -1.26, "asymmetry": 0.83, "isotope": "55Mn", "quadrupole_coupling_size_MHz": 10.1, "highest_NQR_line_MHz": 2.74}, "B1": {"Vzz_1e21_V_per_m2": 0.01}, "B2": {"Vzz_1e21_V_per_m2": -0.37, "asymmetry": 0.18, "Vzz_axis": "along a", "isotope": "11B", "quadrupole_coupling_size_MHz": 0.36, "highest_NQR_line_MHz": 0.181}, "B3": {"Vzz_1e21_V_per_m2": -0.54, "asymmetry": 0.34, "Vzz_axis": "along b (towards a neighbouring B)", "isotope": "11B", "quadrupole_coupling_size_MHz": 0.525, "highest_NQR_line_MHz": 0.268}}}, "structure": {"cell": {"a": 2.944, "b": 20.538, "c": 2.99}, "sites": [["Mn", "2a", 0, 0, 0], ["Mn", "4i", 0, 0.3827, 0], ["Mn", "4j", 0, 0.1957, 0.5], ["B", "4i", 0, 0.2751, 0], ["B", "4j", 0, 0.0889, 0.5], ["B", "4j", 0, 0.4582, 0.5]], "relaxed_in": "r²SCAN", "starting_structure": "a calculated one, made by putting other elements into a structure from the Materials Project or the Crystallography Open Database and relaxing it with the learned potential PET-OMat"}, "ground_state": {"method": "r²SCAN", "program": "dft", "energy_above_hull_meV_per_atom": 17, "magnetic_order": "ferromagnetic"}, "notes_on_the_results": {"notes": ["By Löwdin's projections, B1's p orbital along the axis of Vzz holds 0.88 electrons, and the two across it 0.95 each on average; B2's p orbital along the axis of Vzz holds 0.89 electrons, and the two across it 0.94 each on average; B3's p orbital along the axis of Vzz holds 0.93 electrons, and the two across it 0.91 each on average. These counts move charge from anions to cations, so they compare only between sites with like neighbours, and to about 0.03 electron. In our tests an imbalance of under 0.2 electron followed the gradient poorly.", "At Mn1, Mn2 and Mn3, a coarser mesh of k-points may change the gradient by up to a quarter, or by 0.04 × 10²¹ V/m² where it is small.", "At B1 the asymmetry comes out as 0.75, with Vzz along a, and 11B's coupling and highest NQR line as 0.012 and 0.006 MHz. Only Vzz is given as a value, and it shows only that the gradient is near zero, since in a metal so small a one may be mostly the k-mesh's noise.", "Where the asymmetry is near 1, Vzz's sign and axis say little."]}, "run_times": {"this_property": ["r²SCAN single point with electric field gradients, 2 runs (11 atoms, spin-polarised): 34 s (1,040 k-points) and 59 s (2,625 k-points) on 16 vCPUs (AMD EPYC).", "r²SCAN single point (11 atoms, 1,040 k-points, spin-polarised): 37 s on 16 vCPUs (AMD EPYC).", "Together these used 35 vCPU-minutes."]}}